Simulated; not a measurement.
{"material": "amorphous SiO₂/largely crystalline HfO₂ with an oxide layer of 50% Pr and 50% W", "family": "dipole layers between amorphous silica and largely crystalline hafnia", "design": {"dopant": "Pr", "codopant": "W", "share": 50}, "added_cations_1e14_per_cm2": {"Pr": 3.63, "W": 3.63}, "method": "Learned potentials made this structure. NEP89 quenched the two films, and PET-MAD relaxed them, and then, with every mass set to 25 u, melted the middle of the stack at 5000 K, held it at 3200 K for 4.5 ps, cooled it to 1400 K in 9 ps and then to 100 K, and relaxed it. r²SCAN in our DFT code at 500 eV (PAW, Γ point, dipole correction) then relaxed it for up to 12 steps, towards 0.12 eV/Å. Atoms tagged 0 stayed where the potentials put them, and those tagged 2 moved as one body. The undoped stacks' and crystalline oxides' values were calculated beforehand in our DFT code, with the same PAW files. A threshold shift is the vacuum step of a blank, which is the same stack with a layer of HfO₂, less this stack's. The learned potential is poor for open 4f shells, so it melted La in place of Pr, and only the DFT relaxation tells the two apart. There Pr is trivalent, with its 4f electrons held in the core, so their levels are left out of the gap.", "check_against_measurements": "This method missed its check: for six elements, differences between mean shifts were 0.32 V off, where 0.25 was allowed and predicting no change gives 0.44. That supports a large change's direction, and not its size. The other quantities are unchecked. No measured shift was compared for Pr. No measured shift was compared for W.", "limits": "There is no silicon channel, gate metal or fixed charge, and the layer was put at the interface by hand. The potentials have no explicit long-range electrostatics. PET-MAD's energies favour large dipoles more than r²SCAN's do, so it probably exaggerates differences between layers. The slab's free faces can set its gap. The melt's height is fixed by an assumed volume for each oxide, which the added thickness mostly repeats.", "note": "This is one small glass. Its step scatters from glass to glass by 0.6 to 1.2 V, depending on the layer, so only the mean of many is a prediction. A state's shares are as our DFT code divides it among the atoms, and another division would give other shares.", "caution": "Some of these results are doubtful; see the notes after them.", "zero_of_the_shifts": "The blank only adds HfO₂ to HfO₂, which should shift nothing, yet its vacuum step lies 0.26 ± 0.05 V from that of the stack with no layer, for an unknown cause. So the zero of these shifts is unsure by about that much, and those from the blank were mostly more negative than the measured ones.", "threshold_shift_of_all_cells_V": {"mean": -0.408, "standard_error": 0.081, "cells": 127, "mean_from_the_stack_with_no_layer": -0.145}, "r2SCAN": {"vacuum_step_hafnia_less_silica_eV": -1.099, "slab_gap_eV": 3.353, "highest_filled_state_shares": {"Si": 0.0, "O": 0.93, "Hf": 0.04, "Pr": 0.02, "W": 0.01}, "lowest_empty_state_shares": {"Si": 0.0, "O": 0.37, "Hf": 0.05, "Pr": 0.03, "W": 0.56}, "threshold_shift_V": -0.374, "largest_force_left_eV_per_angstrom": 0.117, "dopants": {"Pr": {"effective_coordination_number": 5.64, "oxygen_bond_angstrom": 2.439, "share_of_its_oxygens_on_Si": 0.26, "share_of_its_oxygens_on_Hf": 0.58}, "W": {"effective_coordination_number": 4.32, "oxygen_bond_angstrom": 1.824, "share_of_its_oxygens_on_Si": 0.11, "share_of_its_oxygens_on_Hf": 0.47}}, "Si_O_Si_bridges": 45, "oxygens_on_one_Si": 6, "O_O_bonds": 0}, "structure_from_the_learned_potentials": {"cell_angstrom": [10.5, 10.5, 30.0], "elements": "Si Si O O O O O Si O O Si O O O Si O O O Si O O Si Si O O O O Si O O O O Si O Si O Si O Si O O O O O Si O Si Si Si O O Si Si O O O O O O Si O O O O O Si O Si Si O Si O O O O Hf O Hf Hf Hf O O O O O O Hf Hf Hf O O O Hf Hf Hf O O O O O Hf O O O O Hf Hf O O Hf O Hf O O O Hf Hf O O O Hf Hf O O Hf O Hf Hf O Hf O Hf O O O O O O O O O O O O O O O O O O Pr W O W O Pr O O O Pr Pr O W O O O O O W O", "tags": "00011101010000001100100100011011000111101101111110000000010110110001011022212212211211211212211211212222111122221212121212111122212211111111222211111111111111111111111111", "positions_angstrom": [[7.484, 8.54, 6.199], [7.099, 0.85, 6.188], [1.597, 6.34, 5.857], [5.196, 0.483, 12.333], [5.04, 5.007, 12.059], [6.584, 9.219, 13.809], [4.735, 9.194, 8.866], [3.039, 8.078, 11.574], [6.748, 2.186, 5.321], [8.922, 2.027, 10.864], [2.865, 2.581, 6.324], [6.34, 3.605, 7.432], [8.898, 7.745, 6.246], [1.711, 3.65, 5.887], [1.023, 4.974, 6.498], [5.766, 0.5, 7.087], [2.242, 5.075, 12.348], [7.708, 4.661, 12.157], [5.43, 6.338, 5.963], [4.28, 2.982, 5.684], [5.88, 2.725, 11.496], [6.027, 9.98, 8.338], [9.657, 0.68, 8.018], [9.642, 3.479, 13.719], [5.428, 6.012, 7.578], [2.886, 7.628, 7.814], [1.308, 4.886, 8.1], [3.589, 5.2, 11.36], [1.01, 6.338, 10.443], [9.919, 5.189, 6.306], [6.786, 0.333, 9.564], [1.704, 7.664, 12.448], [6.574, 5.019, 8.214], [10.076, 2.051, 8.812], [5.82, 3.424, 5.891], [1.316, 2.748, 10.376], [5.117, 9.736, 13.343], [3.376, 2.352, 12.849], [1.072, 6.218, 12.06], [6.456, 7.503, 5.533], [3.75, 1.665, 10.332], [9.873, 4.477, 9.837], [7.07, 8.876, 7.747], [3.661, 6.744, 10.9], [6.33, 4.275, 11.371], [6.499, 4.759, 9.811], [8.936, 4.853, 13.213], [4.501, 1.848, 11.803], [8.224, 0.532, 10.356], [3.097, 2.569, 7.923], [2.08, 8.963, 5.728], [1.762, 10.338, 6.558], [2.645, 7.499, 6.209], [8.332, 1.097, 7.208], [2.472, 10.2, 8.002], [7.482, 9.965, 5.387], [10.321, 6.966, 8.257], [2.616, 8.95, 10.272], [4.007, 6.961, 5.52], [0.352, 5.663, 9.174], [4.118, 8.694, 12.596], [2.395, 1.121, 5.803], [9.279, 10.281, 9.326], [3.419, 4.233, 10.064], [0.201, 0.15, 6.887], [9.241, 6.435, 7.136], [7.943, 5.784, 7.827], [10.172, 2.883, 10.106], [3.154, 8.936, 8.736], [9.134, 9.217, 14.656], [2.83, 2.778, 9.578], [5.884, 4.93, 5.235], [5.614, 4.221, 22.749], [5.616, 7.722, 22.742], [8.141, 0.728, 22.943], [0.268, 7.506, 20.558], [8.138, 7.726, 22.94], [4.357, 0.721, 24.326], [5.533, 0.883, 20.614], [9.607, 4.224, 24.338], [2.887, 7.718, 22.933], [6.821, 9.65, 21.083], [1.583, 5.962, 21.095], [0.366, 0.734, 22.744], [4.241, 9.659, 20.732], [9.5, 5.661, 20.494], [4.358, 4.219, 24.331], [9.284, 3.782, 15.89], [2.99, 9.774, 19.06], [5.647, 2.473, 24.706], [7.98, 6.474, 17.467], [0.363, 4.221, 22.755], [9.607, 7.724, 24.327], [7.884, 6.275, 19.39], [0.189, 4.094, 20.66], [3.208, 2.467, 24.76], [1.263, 9.353, 20.778], [9.621, 2.496, 20.425], [0.399, 9.476, 24.689], [4.209, 9.616, 17.253], [1.775, 9.472, 23.222], [0.365, 7.72, 22.744], [2.891, 0.724, 22.935], [3.208, 9.469, 24.747], [8.394, 5.408, 14.645], [0.21, 0.841, 20.53], [5.551, 4.208, 20.668], [0.89, 6.818, 18.775], [8.457, 5.979, 24.759], [9.61, 0.725, 24.329], [5.618, 0.731, 22.747], [1.771, 2.471, 23.234], [10.439, 7.347, 16.226], [5.647, 9.472, 24.693], [2.725, 7.986, 15.137], [7.023, 5.974, 23.231], [2.901, 2.54, 19.51], [8.139, 4.225, 22.952], [4.259, 5.873, 20.728], [3.209, 5.974, 24.757], [5.108, 7.772, 20.674], [7.026, 9.476, 23.23], [1.74, 0.27, 15.187], [8.97, 8.014, 19.892], [7.746, 9.526, 19.187], [4.233, 2.6, 20.958], [4.356, 7.719, 24.321], [1.771, 5.969, 23.234], [8.46, 9.475, 24.758], [2.792, 5.863, 19.265], [0.398, 5.976, 24.705], [7.023, 2.475, 23.236], [1.601, 2.424, 21.141], [1.603, 0.946, 19.051], [6.643, 0.698, 18.912], [3.465, 7.78, 19.299], [6.426, 7.82, 19.197], [6.746, 5.97, 21.127], [9.537, 10.492, 19.137], [1.607, 4.105, 19.19], [8.459, 2.474, 24.765], [5.647, 5.973, 24.698], [0.399, 2.471, 24.708], [2.888, 4.22, 22.949], [5.503, 5.495, 16.37], [1.747, 9.323, 17.373], [10.23, 2.087, 16.05], [7.819, 9.533, 17.121], [4.25, 4.134, 18.802], [8.076, 10.243, 11.768], [7.686, 7.477, 15.643], [5.788, 4.083, 17.304], [9.933, 4.768, 17.603], [0.721, 5.922, 16.907], [4.406, 10.212, 14.77], [10.204, 10.389, 16.78], [7.61, 1.128, 14.658], [6.714, 4.515, 18.962], [10.008, 0.825, 13.335], [1.336, 2.392, 13.986], [6.018, 0.648, 16.627], [0.713, 4.739, 15.471], [8.473, 0.0, 13.597], [7.375, 3.368, 16.653], [10.116, 5.852, 12.636], [6.726, 2.524, 21.134], [2.527, 5.858, 17.186], [4.12, 1.002, 18.976], [2.905, 9.508, 15.861], [4.809, 2.714, 16.666]]}, "structure_after_r2SCAN": {"cell_angstrom": [10.5, 10.5, 30.0], "elements": "Si Si O O O O O Si O O Si O O O Si O O O Si O O Si Si O O O O Si O O O O Si O Si O Si O Si O O O O O Si O Si Si Si O O Si Si O O O O O O Si O O O O O Si O Si Si O Si O O O O Hf O Hf Hf Hf O O O O O O Hf Hf Hf O O O Hf Hf Hf O O O O O Hf O O O O Hf Hf O O Hf O Hf O O O Hf Hf O O O Hf Hf O O Hf O Hf Hf O Hf O Hf O O O O O O O O O O O O O O O O O O Pr W O W O Pr O O O Pr Pr O W O O O O O W O", "tags": "00011101010000001100100100011011000111101101111110000000010110110001011022212212211211211212211211212222111122221212121212111122212211111111222211111111111111111111111111", "positions_angstrom": [[7.484, 8.54, 6.199], [7.099, 0.85, 6.188], [1.597, 6.34, 5.857], [5.354, 0.431, 12.137], [5.083, 4.964, 12.056], [6.741, 9.188, 13.698], [4.735, 9.194, 8.866], [3.144, 8.049, 11.546], [6.748, 2.186, 5.321], [8.912, 2.017, 10.837], [2.865, 2.581, 6.324], [6.34, 3.605, 7.432], [8.898, 7.745, 6.246], [1.711, 3.65, 5.887], [1.023, 4.974, 6.498], [5.766, 0.5, 7.087], [2.274, 5.046, 12.308], [7.765, 4.676, 12.09], [5.43, 6.338, 5.963], [4.28, 2.982, 5.684], [5.986, 2.712, 11.401], [6.027, 9.98, 8.338], [9.657, 0.68, 8.018], [9.801, 3.499, 13.504], [5.428, 6.012, 7.578], [2.886, 7.628, 7.814], [1.308, 4.886, 8.1], [3.639, 5.161, 11.342], [1.09, 6.355, 10.4], [9.919, 5.189, 6.306], [6.795, 0.341, 9.539], [1.817, 7.65, 12.434], [6.574, 5.019, 8.214], [10.076, 2.051, 8.812], [5.82, 3.424, 5.891], [1.345, 2.701, 10.384], [5.298, 9.721, 13.191], [3.555, 2.347, 12.763], [1.148, 6.236, 12.016], [6.456, 7.503, 5.533], [3.817, 1.631, 10.263], [9.924, 4.468, 9.868], [7.07, 8.876, 7.747], [3.723, 6.699, 10.862], [6.378, 4.273, 11.341], [6.504, 4.796, 9.8], [9.042, 4.859, 13.083], [4.628, 1.811, 11.701], [8.236, 0.532, 10.305], [3.097, 2.569, 7.923], [2.08, 8.963, 5.728], [1.762, 10.338, 6.558], [2.645, 7.499, 6.209], [8.332, 1.097, 7.208], [2.472, 10.2, 8.002], [7.482, 9.965, 5.387], [10.321, 6.966, 8.257], [2.647, 8.928, 10.275], [4.007, 6.961, 5.52], [0.37, 5.668, 9.177], [4.292, 8.648, 12.496], [2.395, 1.121, 5.803], [9.291, 10.259, 9.295], [3.45, 4.199, 10.049], [0.201, 0.15, 6.887], [9.241, 6.435, 7.136], [7.943, 5.784, 7.827], [10.197, 2.866, 10.117], [3.154, 8.936, 8.736], [9.38, 9.229, 14.435], [2.859, 2.748, 9.575], [5.884, 4.93, 5.235], [5.887, 4.329, 22.423], [5.889, 7.83, 22.417], [8.415, 0.836, 22.618], [0.541, 7.603, 20.237], [8.412, 7.834, 22.614], [4.63, 0.83, 24.001], [5.81, 0.984, 20.3], [9.88, 4.332, 24.012], [3.16, 7.826, 22.608], [7.118, 9.769, 20.767], [1.864, 6.064, 20.772], [0.64, 0.842, 22.419], [4.528, 9.749, 20.442], [9.782, 5.778, 20.217], [4.632, 4.328, 24.006], [9.501, 3.804, 15.737], [3.247, 9.876, 18.81], [5.92, 2.582, 24.38], [8.292, 6.559, 17.208], [0.636, 4.33, 22.43], [9.881, 7.833, 24.001], [8.17, 6.38, 19.101], [0.469, 4.203, 20.327], [3.481, 2.576, 24.435], [1.55, 9.463, 20.46], [9.906, 2.607, 20.087], [0.672, 9.584, 24.364], [4.444, 9.716, 17.01], [2.049, 9.58, 22.896], [0.638, 7.828, 22.419], [3.164, 0.833, 22.61], [3.482, 9.578, 24.422], [8.557, 5.391, 14.536], [0.481, 0.957, 20.201], [5.827, 4.308, 20.352], [1.153, 6.884, 18.455], [8.731, 6.088, 24.434], [9.884, 0.834, 24.004], [5.891, 0.84, 22.421], [2.045, 2.58, 22.909], [10.725, 7.348, 15.888], [5.92, 9.581, 24.368], [3.026, 8.024, 14.928], [7.297, 6.082, 22.906], [3.18, 2.643, 19.194], [8.412, 4.333, 22.626], [4.522, 5.956, 20.408], [3.482, 6.083, 24.432], [5.375, 7.851, 20.363], [7.299, 9.584, 22.904], [1.937, 0.285, 14.932], [9.253, 8.123, 19.578], [8.009, 9.617, 18.871], [4.504, 2.714, 20.645], [4.629, 7.827, 23.996], [2.044, 6.077, 22.908], [8.733, 9.583, 24.432], [3.072, 5.972, 18.943], [0.671, 6.084, 24.38], [7.296, 2.584, 22.911], [1.873, 2.54, 20.818], [1.869, 1.06, 18.737], [6.909, 0.787, 18.594], [3.732, 7.878, 19.006], [6.693, 7.917, 18.896], [7.001, 6.076, 20.815], [9.807, 10.581, 18.826], [1.894, 4.213, 18.866], [8.733, 2.582, 24.44], [5.92, 6.081, 24.373], [0.672, 2.58, 24.383], [3.161, 4.329, 22.623], [5.836, 5.561, 16.031], [1.98, 9.37, 17.154], [10.433, 2.097, 15.834], [8.06, 9.592, 16.813], [4.53, 4.233, 18.475], [8.163, 10.161, 11.666], [7.879, 7.538, 15.348], [6.037, 4.16, 17.01], [10.205, 4.808, 17.376], [0.997, 5.947, 16.612], [4.602, 10.313, 14.571], [10.438, 10.392, 16.513], [7.817, 1.139, 14.455], [6.98, 4.62, 18.648], [10.228, 0.86, 13.092], [1.482, 2.451, 13.824], [6.245, 0.726, 16.342], [0.965, 4.706, 15.219], [8.715, 0.032, 13.41], [7.612, 3.343, 16.436], [10.157, 5.936, 12.531], [7.003, 2.627, 20.806], [2.803, 5.926, 16.862], [4.391, 1.099, 18.697], [3.121, 9.562, 15.642], [5.05, 2.805, 16.363]]}, "notes_on_the_results": {"known_limit": "Where our DFT code holds a lanthanide's 4f shell in the core, it uses pslibrary's PAW files with an added f projector. That projector was set by agreement with VASP, so a repeat in VASP isn't wholly independent. "}, "run_times": ["melt and quench of 2 cells with the learned potential PET-MAD, 64 runs (170 atoms): 2,576 to 5,684 s each on 4 vCPUs (AMD EPYC, Intel Xeon).", "r²SCAN relaxation in our DFT code, 128 runs (170 atoms): 158 to 1,750 s each on 16 vCPUs (AMD EPYC, Intel Xeon).", "HSE06 single point in our DFT code, 4 runs (170 atoms): 580 to 999 s each on 16 vCPUs (AMD EPYC, Intel Xeon)."]}